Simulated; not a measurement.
{"formula": "CeRh2P2", "space_group": "P4/nmm", "property": "magnetic ordering temperature, exchange couplings and magnons", "method": {"name": "r²SCAN linear response, with a classical Monte Carlo", "program": "The DFT code and UppASD 6.0.2"}, "notes": ["The spins are turned slightly, with all the electrons free to relax, and the energy is mapped on E = −Σ J e·e over pairs of unit vectors, so a positive J favours parallel spins.", "The response is on a k-mesh of 324 points, with 212 empty bands and a smearing of 0.1 eV.", "The Curie–Weiss temperature is much rougher than an ordering temperature, and can have the wrong sign where couplings compete.", "An element's sites are numbered as they come in the structure.", "The remaining notes are on the crystal's structure and ground state.", "r²SCAN leaves the 4f electron of trivalent Ce at the Fermi level, which can make an insulator a metal. A partly filled 4f shell has several states in r²SCAN, and a calculation can end in one that is up to 0.1 eV per atom above the lowest.", "r²SCAN can give a metal moments that are too large, or that the real one lacks, and can choose the wrong order."], "caution": "Some of these results are doubtful; see the notes after them.", "values": {"neel_temperature_K": null}, "structure": {"origin_choice": 2, "cell": {"a": 4.172, "c": 9.455}, "sites": [["Ce", "2c", 0.25, 0.25, 0.2578], ["Rh", "2a", 0.75, 0.25, 0], ["Rh", "2c", 0.25, 0.25, 0.611], ["P", "2b", 0.75, 0.25, 0.5], ["P", "2c", 0.25, 0.25, 0.8621]], "relaxed_in": "r²SCAN", "starting_structure": "a calculated one from the Materials Project"}, "ground_state": {"method": "r²SCAN", "program": "dft", "energy_above_hull_meV_per_atom": 0, "magnetic_order": "antiferromagnetic"}, "notes_on_the_results": {"notes": ["Because of the f moments of Ce, none of the figures below is given as a value.", "In this calculation it is a metal. Its spins are Ce 0.56 μB, with what they induce around them. The moment on Rh1 (0.13 μB) counts as induced, and not as a spin. Spin–orbit coupling is left out, and the functional describes the f moments of Ce badly, so what follows may be far from the truth.", "The chief couplings in meV, each with the first atom's number of such neighbours and how their spins lie: Ce–Ce −2.68 (4 at 4.17 Å, opposed), −0.60 (4 at 5.45 Å, half opposed), −3.51 (4 at 5.70 Å, half opposed), +1.51 (4 at 5.90 Å, parallel), −0.27 (4 at 8.20 Å, parallel), −0.11 (4 at 8.20 Å, opposed), −0.13 (4 at 9.33 Å, opposed), −0.07 (4 at 9.33 Å, opposed). They are chosen by strength, number and nearness, and the strongest left out is Ce–Ce −0.24 to −0.16 (4 at 10.10 Å, half opposed).", "All of one atom's couplings add up to: Ce +17.6 meV. In such a sum each counts as positive where it favours this order. The model fades them out between 7 and 14 Å, and each sum is of the faded ones, though the chief couplings are given whole. Pairs that the crystal's symmetry relates have different couplings in this order, which no Heisenberg model on a rigid lattice would give. One cause may be that the order strains the cell, so that the pairs' lengths differ from those listed by up to 0.02 Å. The couplings are therefore averaged, and then add up to: Ce +17.9 meV. In the model, parallel spins lie 20 meV per spin above this order, with the structure held.", "In the model this order is stable against every small turn, so no spiral, canting or other order lies lower. That is for the averaged couplings. With those that were calculated, a small turn lowers this order's energy.", "In a classical Monte Carlo (UppASD) it orders at 39 K, against 69 K in mean field. Moments this small change their size as they turn, which the model leaves out, so the temperatures may be wrong by a factor of two or more. Couplings that oppose this order cancel 35% of those that favour it. The Monte Carlo's figure is sensitive to errors in that share. The Curie–Weiss temperature is −88 K.", "Magnons, by UppASD's linear spin-wave theory without anisotropy: their band is 93 meV wide, and the lowest branch's long waves travel at up to 15 km/s. Another branch, with little or no gap, reaches 42 km/s, by the same theory in our own scripts. The second is taken as the magnons' speed. The higher magnons would be broadened by the electrons' spin flips.", "The remaining notes are on the crystal's structure and ground state.", "Learned potentials relaxed some other structures of this formula and put them higher, and DFT didn't calculate them, so one may still be lower.", "In its magnetic order, a distortion strains the crystal by up to 0.3%, which is averaged out in the structure that is given."]}, "run_times": {"this_property": ["r²SCAN single point (20 atoms, 60 k-points, spin-polarised, light settings): 36 s on 16 vCPUs (AMD EPYC).", "r²SCAN single point with exchange couplings (20 atoms, 324 k-points, spin-polarised): 64 min on 32 vCPUs (AMD EPYC).", "UppASD, classical Heisenberg Monte Carlo temperature scan with the model's ground state and spin waves (4 spins and 284 couplings per cell, supercells of some thousands of spins): 39 s on 16 vCPUs (AMD EPYC).", "Together these used 35 vCPU-hours."]}}